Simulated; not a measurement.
{"formula": "ScTaO4", "space_group": "P2_1/c", "property": "band gap under pressure", "method": {"name": "r²SCAN, from cells of slightly less and more volume with the shape and atoms relaxed, at 0 K", "program": "dft", "known_error": "In our tests of r²SCAN on nine mostly stiff crystals without moments, the gap's dE/d ln V was on average 1.0 eV from the measured one and its dE/dP 7 meV per GPa, though a soft crystal's error per GPa can be many times that."}, "notes": ["The slopes leave out spin–orbit coupling, which can change them.", "The remaining notes are on the crystal's structure and ground state.", "In a wide-gap oxide of Ti, V, Nb, Ta, Mo or W, the gap in r²SCAN is typically 0 to 15% below the measured edge of absorption, by our tests."], "structure": {"cell": {"a": 5.706, "b": 4.775, "c": 5.677, "beta": 112.93}, "sites": [["Sc", "2a", 0, 0, 0], ["Ta", "2d", 0.5, 0, 0.5], ["O", "4e", 0.1681, 0.1828, 0.3642], ["O", "4e", 0.3626, 0.707, 0.6682]], "relaxed_in": "r²SCAN", "starting_structure": "a calculated one from the Alexandria database"}, "values": {"gap_slope_with_pressure_meV_per_GPa": 6.7, "gap_slope_with_log_volume_eV": -1.41, "least_direct_gap_slope_with_log_volume_eV": -1.41, "hydrostatic_bulk_modulus_GPa": 211}, "ground_state": {"method": "r²SCAN", "program": "dft", "energy_above_hull_meV_per_atom": 27, "band_gap_eV": 3.16, "band_gap_with_spin_orbit_eV": 3.14, "magnetic_order": "none"}, "notes_on_the_results": {"notes": ["With 2% less and more volume (steps of 0.02 in ln V), and the shape and atoms relaxed, the pressure changes by +4.41 and −4.02 GPa, which is a bulk modulus of 211 GPa. Each 1% of volume changes a by 0.38%, b by 0.38% and c by 0.30%, and the angles too.", "The r²SCAN gap changes by +29 meV when squeezed and by −28 meV when stretched, so dE/d ln V is −1.41 eV and dE/dP is 6.7 meV per GPa.", "The gap stays direct, so the least direct gap has nearly the same slope.", "The remaining notes are on the crystal's structure and ground state.", "The crystal lies 27 meV per atom above another structure of this formula, one from the Materials Project in space group P2/c."]}, "run_times": {"this_property": ["r²SCAN relaxation in a fixed cell, 7 runs (12 atoms, 256 k-points): from 12 s (2 steps) to 19 s (3 steps) on 16 vCPUs (AMD EPYC), summing to 1.7 min.", "r²SCAN single point with band energies, 3 runs (12 atoms, 64 k-points, bands at 73 k-points): 12 to 14 s each on 4 vCPUs (AMD EPYC), summing to 38 s.", "Together these used 30 vCPU-minutes."]}}